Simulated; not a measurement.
{"formula": "In2SnTe", "space_group": "I-42d", "property": "effective masses", "method": {"name": "r²SCAN+rVV10 without spin–orbit coupling or phonons, as the bare bands' conductivity masses, averaged over each edge's carriers at 300 K", "program": "The DFT code and BoltzTraP2 26.3.1"}, "notes": ["A carrier's mass is the harmonic mean over directions.", "The distance to the next band is the least at one k-point, among the states within 0.1 eV of the edge.", "A density-of-states mass gives the effective density of states at 300 K, and can lie under the conductivity mass where a band isn't parabolic.", "Spin–orbit coupling on its heavy atoms can change the masses markedly.", "The remaining notes are on the crystal's structure and ground state.", "With spin–orbit coupling a gap in r²SCAN+rVV10 is usually too narrow, so it needn't be nearer the real one than the gap without."], "caution": "Some of these results are doubtful; see the notes after them.", "values": {"electron_mass_mₑ": 0.02, "electron_masses_by_direction_mₑ": {"in the ab plane": 0.02, "along c": 0.018}, "electron_density_of_states_mass_mₑ": 0.016, "effective_density_of_conduction_states_at_300_K_per_cm3": 5e+16, "conduction_bottom_at": "Γ", "distance_to_the_next_conduction_band_eV": 1.3, "hole_mass_mₑ": 0.47, "hole_masses_by_direction_mₑ": {"in the ab plane": 0.46, "along c": 0.5}, "hole_density_of_states_mass_mₑ": 1.1, "effective_density_of_valence_states_at_300_K_per_cm3": 3e+19, "valence_top_at": "Γ", "distance_to_the_next_valence_band_eV": 0.0}, "structure": {"cell": {"a": 6.566, "c": 13.314}, "sites": [["In", "8d", 0.2298, 0.25, 0.125], ["Sn", "4a", 0, 0, 0], ["Te", "4b", 0, 0, 0.5]], "relaxed_in": "r²SCAN+rVV10", "starting_structure": "a calculated one from the Alexandria database"}, "ground_state": {"method": "r²SCAN+rVV10", "program": "dft", "energy_above_hull_meV_per_atom": 21, "magnetic_order": "none"}, "notes_on_the_results": {"notes": ["Spin–orbit coupling may invert these bands, which would make these masses false.", "The remaining notes are on the crystal's structure and ground state.", "In r²SCAN+rVV10, a gap as narrow as this crystal's is often half the real one, or less."], "on_the_method": {"known_error": "Spin–orbit coupling takes much of this crystal's gap, so these masses can be far off, which our tests don't cover."}}, "run_times": {"this_property": ["r²SCAN+rVV10 single point with band energies (8 atoms, 75 k-points, bands at 27 k-points): 27 s on 4 vCPUs (AMD EPYC).", "r²SCAN+rVV10 single point with band energies, 5 runs (8 atoms, 75 k-points): from 21 s (bands at 252 k-points) to 28 s (bands at 320 k-points) on 16 vCPUs (AMD EPYC), summing to 2.1 min.", "BoltzTraP2, band interpolation and Boltzmann transport (8 atoms, 4 bands, 635 irreducible k-points): 10 s on 4 vCPUs (Intel Xeon).", "Together these used 36 vCPU-minutes."]}}